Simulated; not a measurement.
{"formula": "Ca2(C2O4)Cl2·2H2O", "space_group": "C2/m", "property": "effective masses", "method": {"name": "r²SCAN without spin–orbit coupling or phonons, as the bare bands' conductivity masses, averaged over each edge's carriers at 300 K", "program": "The DFT code and BoltzTraP2 26.3.1"}, "notes": ["A carrier's mass is the harmonic mean over directions.", "The distance to the next band is the least at one k-point, among the states within 0.1 eV of the edge.", "Coordinates of k are in the reciprocal axes of the conventional cell.", "The remaining notes are on the crystal's structure and ground state.", "The gap in r²SCAN is typically 20 to 30% too narrow, by our tests."], "caution": "Some of these results are doubtful; see the notes after them.", "structure": {"cell": {"a": 9.779, "b": 7.346, "c": 6.931, "beta": 130.84}, "sites": [["Ca", "4i", 0.1364, 0, 0.8866], ["H", "8j", 0.0903, 0.2722, 0.5282], ["C", "4g", 0, 0.3942, 0], ["O", "4h", 0, 0.1895, 0.5], ["O", "8j", 0.1108, 0.3178, 0.9916], ["Cl", "4i", 0.2362, 0, 0.3784]], "relaxed_in": "r²SCAN", "starting_structure": "a measured one from the Crystallography Open Database"}, "values": {"electron_mass_mₑ": 4.0, "electron_masses_by_direction_mₑ": {"along a": 2.5, "along b": 3.0, "normal to the ab plane": 46}, "electron_density_of_states_mass_mₑ": 5.7, "effective_density_of_conduction_states_at_300_K_per_cm3": 3.4e+20, "conduction_bottom_at": "Γ", "distance_to_the_next_conduction_band_eV": 2.34, "hole_mass_mₑ": 5.6, "hole_masses_by_direction_mₑ": {"along b": 2.5, "at 8° from the normal to the bc plane": 13, "at 8° from c": 18}, "hole_density_of_states_mass_mₑ": 13, "effective_density_of_valence_states_at_300_K_per_cm3": 1.2e+21, "valence_top_at": "near k = (0.54, 0.37, −0.22)", "distance_to_the_next_valence_band_eV": 0.21}, "ground_state": {"method": "r²SCAN", "program": "dft", "energy_above_hull_meV_per_atom": 2, "magnetic_order": "none"}, "notes_on_the_results": {"on_the_method": {"known_error": "We have no test on bands as narrow as its electrons' and holes', whose masses depend strongly on the functional, and whose real carriers often hop as small polarons."}}, "run_times": {"this_property": ["r²SCAN single point with band energies, 5 runs (16 atoms, 45 k-points): from 6 s (bands at 176 k-points) to 12 s (bands at 320 k-points) on 16 vCPUs (AMD EPYC), summing to 43 s.", "r²SCAN single point with band energies (16 atoms, 45 k-points, bands at 1 k-point): 10 s on 4 vCPUs (AMD EPYC).", "BoltzTraP2, band interpolation and Boltzmann transport (16 atoms, 4 bands, 512 irreducible k-points): 8 s on 4 vCPUs (Intel Xeon).", "Together these used 13 vCPU-minutes."]}}